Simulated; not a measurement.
{"formula": "CeNiSi2", "space_group": "Cmcm", "property": "electric field gradients and quadrupole couplings", "method": {"name": "r²SCAN", "program": "our DFT code", "known_error": "In our tests on 74 crystals, none a known magnet or with a U, 83 quadrupole couplings lay typically 10% from the measured ones, but small ones can be far off, and in four salts with nearly degenerate d orbitals Fe's Mössbauer splittings were mostly 1.6 to 3 times too large."}, "notes": ["The gradients are for atoms at rest. Vzz is the tensor's principal value of largest size. A coupling is the size of eQVzz/h, for the isotope's tabulated quadrupole moment Q (Stone, IAEA, INDC(NDS)-0833, 2021). A site's number counts its element's sites in the structure's order.", "Spin–orbit coupling is left out, which can move the gradients at and beside Ce. In our tests it moved some heavy elements' by next to nothing, and Bi's in Bi₂Se₃ by over half.", "The gradient at Ni is less sure than the known error says. In our repeats of gradients over 0.3 × 10²¹ V/m² that passed our other checks, our DFT code's and VASP's sizes differed by over a quarter at 17 of 48 sites of Ni and 12 of 44 of Ir, against 4% of all others.", "The gradients are those of the magnetic state, whose order, uneven filling of the orbitals or slight distortion can give a site a gradient or an asymmetry that the structure's symmetry forbids. Where it makes a site's atoms differ, the largest is given. An NQR line leaves out the hyperfine field of that order, which would split it.", "The remaining notes are on the crystal's structure and ground state.", "r²SCAN leaves the 4f electron of trivalent Ce at the Fermi level, which can make an insulator a metal. A partly filled 4f shell has several states in r²SCAN, and a calculation can end in one that is up to 0.1 eV per atom above the lowest.", "r²SCAN can give a metal moments that are too large, or that the real one lacks, and can choose the wrong order."], "caution": "Some of these results are doubtful; see the notes after them.", "structure": {"cell": {"a": 4.12, "b": 16.306, "c": 4.045}, "sites": [["Ce", "4c", 0, 0.1067, 0.25], ["Ni", "4c", 0, 0.3186, 0.25], ["Si", "4c", 0, 0.4596, 0.25], ["Si", "4c", 0, 0.7506, 0.25]], "relaxed_in": "r²SCAN", "starting_structure": "a calculated one from the Materials Project"}, "values": {"sites": {"Ce": {"Vzz_1e21_V_per_m2": null}, "Ni": {"Vzz_1e21_V_per_m2": 0.55, "asymmetry": 0.28, "Vzz_axis": "at 82° to its shortest bond (to Si)", "isotope": "61Ni", "quadrupole_coupling_size_MHz": 2.17, "highest_NQR_line_MHz": 1.1}, "Si1": {"Vzz_1e21_V_per_m2": 2.7, "asymmetry": 0.12}, "Si2": {"Vzz_1e21_V_per_m2": -3.81, "asymmetry": 0.23}}}, "ground_state": {"method": "r²SCAN", "program": "our DFT code", "energy_above_hull_meV_per_atom": 0, "magnetic_order": "antiferromagnetic"}, "notes_on_the_results": {"notes": ["In 10²¹ V/m², Vzz comes out as +1.27 (asymmetry 0.71) at Ce. That isn't given as a value, since the f shell may be partly filled, and this calculation can't be relied on for which of its orbitals are filled.", "By Löwdin's projections, Ni's d orbitals hold 8.85 electrons, and dxy + dx²−y² − (dxz + dyz)/2 − dz² is +0.02, with z along the axis of Vzz. These counts move charge from anions to cations, so they compare only between sites with like neighbours, and to about 0.03 electron. A positive imbalance makes Vzz more positive, but uneven p orbitals, which aren't counted, often outweigh it.", "At Si1 and Si2, a coarser mesh of k-points may change the gradient by up to a quarter, or by 0.04 × 10²¹ V/m² where it is small."]}, "run_times": {"this_property": ["Our DFT code, r²SCAN single point with electric field gradients, 2 runs (16 atoms, spin-polarised): 2.2 min (336 k-points) and 8.0 min (720 k-points) on 16 vCPUs (AMD EPYC).", "Our DFT code, r²SCAN single point (16 atoms, 336 k-points, spin-polarised): 3.5 min on 16 vCPUs (AMD EPYC).", "Together these used 3.6 vCPU-hours."]}}